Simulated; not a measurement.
{"formula": "BiScS3", "space_group": "P2_1/m", "property": "large polarons", "method": {"name": "r²SCAN+rVV10, by Fröhlich's model and Feynman's solution of it, from the band masses, the Born charges and the vibrations at Γ, with the response to a field in r²SCAN", "program": "dft", "known_error": "In our tests on six simple semiconductors and halides, the electrons' coupling lay within 20% of the value that follows from measurements in five (listed by Devreese, arXiv:cond-mat/0004497) and was half of it in CuCl (whose measured phonon we took from memory), and holes, edges of d or f bands and compounds of Pb, Bi or Po weren't tested."}, "notes": ["Spin–orbit coupling is left out. Where an edge is made of the levels of Bi, other than s levels, it can change that carrier's mass severalfold, and the other values change with the mass.", "Masses are in electron masses, at the polar phonons' energy from each band edge, and α is the Fröhlich coupling. The model leaves out short-range forces, which can trap a carrier whatever its α.", "Here k is in the reciprocal vectors of the cell that is given.", "The remaining notes are on the crystal's structure and ground state.", "Without spin–orbit coupling, the gap in r²SCAN+rVV10 of a compound of Pb, Bi or Po can be far wider than the real one, as it is in PbTe and Bi₂Te₃.", "With spin–orbit coupling a gap in r²SCAN+rVV10 is usually too narrow, so it needn't be nearer the real one than the gap without."], "caution": "Some of these results are doubtful; see the notes after them.", "values": {"electron_frohlich_coupling": 1.63, "electron_polaron_binding_meV": 54, "electron_polaron_mass_m_e": 1.0, "hole_frohlich_coupling": 1.44, "hole_polaron_binding_meV": 48, "hole_polaron_mass_m_e": 0.8, "mean_longitudinal_polar_phonon_meV": 32}, "structure": {"cell": {"a": 6.365, "b": 3.831, "c": 10.6, "beta": 103.85}, "sites": [["Bi", "2e", 0.1316, 0.25, 0.1599], ["Sc", "2e", 0.2622, 0.25, 0.5174], ["S", "2e", 0.5184, 0.25, 0.3557], ["S", "2e", 0.7262, 0.25, 0.9698], ["S", "2e", 0.9536, 0.25, 0.6301]], "relaxed_in": "r²SCAN+rVV10", "starting_structure": "a calculated one from the Alexandria database"}, "ground_state": {"method": "r²SCAN+rVV10", "program": "dft", "energy_above_hull_meV_per_atom": 50, "magnetic_order": "none"}, "notes_on_the_results": {"notes": ["ε∞ is 8.04 and ε₀ is 28.5, and 1/ε∞ − 1/ε₀, as a mean over directions, is 0.0866. The longitudinal polar modes that screen most lie between 14 and 46 meV. One mean stands for them only roughly.", "Electrons, at Γ: the conductivity mass is 0.67, and α uses ⟨√m⟩² = 0.80. Summed over the polar modes, α is 1.63, and with a mean phonon of 33 meV the length √(ħ/2mω) is 12.1 Å. The polaron is bound by 54.2 meV, and its mass is 1.0. With the band's anisotropy, the coupling is taken to add to the polaron's mass as α = 2.06 would in a round band. By direction and band, the masses run from about 0.38 to 3.6 or more, so one mass stands for them only roughly.", "Holes, at a point near k = (0.21, 0, 0.32): the conductivity mass is 0.59, and α uses ⟨√m⟩² = 0.63. Summed over the polar modes, α is 1.44, and with a mean phonon of 33 meV the length √(ħ/2mω) is 13.6 Å. The polaron is bound by 47.7 meV, and its mass is 0.80. With the band's anisotropy, the coupling is taken to add to the polaron's mass as α = 1.60 would in a round band.", "With so narrow a calculated gap, ε∞ and a light band's mass can be far off, and the polarons' values with them."]}, "run_times": {"this_property": ["r²SCAN+rVV10 finite-difference Γ-point phonons with their ground state (10 atoms, 60 k-points): 48 s on 16 vCPUs (AMD EPYC).", "r²SCAN DFPT permittivity and Born charges with their ground state (10 atoms, 60 k-points, further k-points of its own for the field's response): 23 s on 16 vCPUs (AMD EPYC).", "r²SCAN+rVV10 single point with band energies, 2 runs (10 atoms, 36 k-points): 8 s (bands at 105 k-points) and 8 s (bands at 196 k-points) on 16 vCPUs (AMD EPYC).", "Together these used 23 vCPU-minutes."]}}